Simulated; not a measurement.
{"step": "SiH3SiHSiH3* → SiH3SiH* + SiH3*", "face": "C54-TiSi₂(111)", "about": "Part of a network of reactions for the thermal atomic layer deposition of TiSi2 on itself. The slab was cut from the crystal at rev-vdW-DF2's lattice (a = 4.805, b = 8.267, c = 8.541 Å), and is 6.9 Å thick, with its lowest 42% of atoms held and Si outermost. In rev-vdW-DF2 it had the lowest surface energy of 26 endings of 9 low-index faces that aren't polar, each in its smallest cell, at chemical potentials midway between those of the film's equilibria with its two neighbouring solids. In rev-vdW-DF2's tests of this slab with Cl, CO and an adatom, a finer k-mesh than the energies' moved an energy of adsorption by up to 0.01 eV (1.1%), a wider cell (where the site was the same) by 0.006 eV (0.5%), and more held layers by 0.04 eV (3.5%), where the percentages are of those energies' mean size. The film is taken to be this form of the crystal, though it may grow in another, or be amorphous.", "method": "Plane-wave PAW DFT in our DFT code. rev-vdW-DF2 made the structures and vibrations, from starts that learned potentials proposed, and r²SCAN+rVV10, optB88-vdW and RPBE are single points on those structures. optB88-vdW is close kin to rev-vdW-DF2, so their agreement shows little, and RPBE has no dispersion, so it binds large fragments too weakly. A star marks what is adsorbed. Each fragment is alone in its cell on a clean face, where a film that grows is crowded and rough. Energies are electronic, with no zero-point energy unless they say so. The slab is Ti24Si48, with its lowest 30 atoms held, in a cell of 1.36 nm² by 22.5 Å, with a dipole correction. Its k-mesh is 2×2 shifted for structures and 3×3 for energies, which are extrapolated from a Gaussian smearing of 0.2 eV. Each energy had a search for lower electronic states. rev-vdW-DF2's also tested for a magnet, and the other methods have spin only where it found one. Wavenumbers are with the slab held still, so by the reduced mass the stretch of a bond to one of its atoms is too low, by up to about half where that atom is much the lighter. Reactants and products are each at their lowest found, and apart, from runs that aren't among those timed here. Atoms count as bonded within 1.22 times the sum of their covalent radii plus 0.1 Å, and hollows of different stacking aren't told apart.", "search": "The learned potential PET-MAD began 18 scans and 40 guesses with the bonds half made, and refined the lowest, which it also tried at 24 other places. Another learned potential climbed from 32 copies of the lowest tops. DFT tried 4 of the lowest paths, and a lower one may exist. Moves between sites and conformers are taken to be faster than the step. One calculator jumped between all these structures, which is the likely cause of any warning on its trajectory's energy.", "known_errors": ["Against 15 barriers of small molecules on Ru, Rh, Ir and NiAl, derived from measurements (three are those of functionals that match molecular beams, one of them RPBE), the mean absolute error was 0.41 eV (46% of the mean size) in rev-vdW-DF2, 0.50 (55%) in r²SCAN+rVV10, 0.35 (39%) in optB88-vdW and 0.16 (18%) in RPBE. On average rev-vdW-DF2 put the 7 from the gas 0.56 eV (77%) too low, the 5 splittings on the surface 0.29 eV (31%) too low and the 3 recombinations 0.28 eV (22%) too high. In rev-vdW-DF2, 29 differences between them of over 0.2 eV (0.87 on average) were 58% off, and 86% had the right sign. So rev-vdW-DF2 missed our pass mark (0.2 eV and 25%, with differences under 50% off and 85% right in sign). RPBE met it. Trends between faces are barely tested. No measured case had a halogen, a precursor or a large ligand, or was on Mo or a silicide.", "A random 162 steps were searched again on PET-MAD alone, about three times as hard and from another seed. In rev-vdW-DF2 its top was over 0.1 eV lower (about 14% of a typical barrier) in 24, and that much higher in 11. Only 10 of the lower ones were converged saddles that lead to the products, and those were at most 0.5 eV lower.", "As a test of the program alone, VASP made r²SCAN+rVV10 single points on the same structures for 1099 steps of smaller fragments without spin. Its barriers differed from our DFT code's by a mean 0.004 eV (0.6% of their mean size), and by at most 0.03."], "outcome": "The top is a saddle that was converged on DFT's forces, with a negative curvature along its mode. DFT relaxations from its two sides gave the structures before and after it. Those could stop at 0.05 eV/Å, so either may be a shelf and no true minimum.", "top_above_the_reactants_eV": {"rev-vdW-DF2": 0.22, "r²SCAN+rVV10": 0.2, "optB88-vdW": 0.59, "RPBE": 0.55, "range": "0.39 eV, 100% of their mean size (0.39 eV without RPBE)"}, "reaction_energy_eV": {"rev-vdW-DF2": -0.14, "r²SCAN+rVV10": -0.21, "optB88-vdW": -0.05, "RPBE": -0.17, "range": "0.16 eV, 112% of their mean size (0.16 eV without RPBE)", "signs": "agree"}, "rates": {"about": "By transition-state theory, at kT/h over the highest in free energy of the top and the two sides, with no tunnelling, diffusion or count of equivalent paths. Where two fragments meet, a constant is per site, and is to be multiplied by both coverages. The adsorbate's atoms vibrate harmonically on a rigid slab, with imaginary modes and those under 50 cm⁻¹ raised to that, which understates the entropy of what is loosely bound.", "°C": [200, 300, 400], "forward": {"rev-vdW-DF2_zero_point_change_to_the_top_eV": -0.08, "rev-vdW-DF2_prefactor_over_the_top_at_300_°C_per_s": "3.5e+10", "log10_rate_constant_per_s": {"rev-vdW-DF2": [9.1, 9.3, 9.5], "r²SCAN+rVV10": [9.2, 9.4, 9.6], "optB88-vdW": [5.2, 6.1, 6.7], "RPBE": [5.6, 6.4, 7.0], "range": [4.0, 3.3, 2.9], "range_without_RPBE": [4.0, 3.3, 2.9]}}, "backward": {"rev-vdW-DF2_zero_point_change_to_the_top_eV": -0.07, "rev-vdW-DF2_prefactor_over_the_top_at_300_°C_per_s": "1.2e+11", "log10_rate_constant_per_s": {"rev-vdW-DF2": [8.0, 8.5, 8.9], "r²SCAN+rVV10": [7.4, 8.0, 8.5], "optB88-vdW": [5.1, 6.1, 6.8], "RPBE": [4.3, 5.4, 6.3], "range": [3.7, 3.1, 2.6], "range_without_RPBE": [2.9, 2.4, 2.1]}}}, "in_rev-vdW-DF2": {"apart": {"SiH3SiHSiH3*": "Si to 1 Si and 1 Ti", "SiH3*": "Si to 1 Si and 1 Ti; H to 1 Ti", "SiH3SiH*": "Si to 2 Si and 1 Ti"}, "along_the_path": {"before": {"eV_against_the_top_on_the_structures_mesh": 0.0, "parting_Si5–Si7_Å": 2.56, "bonded": "Si to 1 Ti; H to 1 Ti (×3); Si to 2 Si and 2 Ti; Si to 1 Si and 1 Ti"}, "top": {"eV_against_the_top_on_the_structures_mesh": 0.0, "parting_Si5–Si7_Å": 2.67, "bonded": "Si to 1 Ti; H to 1 Ti (×3); Si to 2 Si and 2 Ti; Si to 1 Si and 1 Ti"}, "after": {"eV_against_the_top_on_the_structures_mesh": -0.06, "parting_Si5–Si7_Å": 3.24, "bonded": "Si to 1 Ti; H to 1 Ti (×2); Si to 2 Si and 3 Ti; Si to 1 Si and 1 Ti"}}, "at_the_top": {"bonds_to_the_slab_Å": {"Si1–Ti(s)": [2.77], "H4–Ti(s)": [1.92], "Si5–Si(s)": [2.55, 2.57], "Si5–Ti(s)": [2.6, 2.91], "H6–Ti(s)": [2.09], "Si7–Si(s)": [2.44], "Si7–Ti(s)": [2.78], "H8–Ti(s)": [1.9]}, "own_bonds_Å": {"Si1–H2": 1.5, "Si1–H3": 1.5, "Si1–H4": 1.61, "Si1–Si5": 2.38, "Si5–H6": 1.64, "Si5–Si7": 2.67, "Si7–H8": 1.66, "Si7–H9": 1.5, "Si7–H10": 1.5}, "bader_charge_e": -0.74, "bader_charges_e": {"Si1": 1.73, "Si5": 0.25, "Si7": 1.62}, "work_function_eV": {"clean": 4.68, "with_it": 4.54}, "d_band_centre_of_the_bonded_atoms_when_clean_eV": 1.11, "largest_move_of_a_slab_atom_Å": 0.45, "wavenumbers_cm-1": "88 101 126 151 160 184 206 271 392 409 428 438 453 487 583 613 718 722 812 890 903 1114 1190 1304 1404 1422 2058 2071 2086 2111", "structure_Å": "Si1 0.00 0.00 1.85; H2 0.75 1.04 2.63; H3 -0.39 -1.10 2.79; H4 1.19 -0.67 1.00; Si5 -1.88 0.92 0.72; H6 -1.64 2.53 0.92; Si7 -4.19 -0.09 1.61; H8 -5.55 -0.81 0.96; H9 -3.46 -1.29 2.14; H10 -4.91 0.50 2.79; Ti(s) 0.62 -0.41 -0.82; Ti(s) -2.34 0.34 -1.78; Ti(s) -2.40 3.30 -0.87; Si(s) -0.32 1.91 -1.04; Si(s) -4.21 1.79 0.06; Ti(s) -5.35 -0.42 -0.90"}}, "doubts": ["Some of these results are doubtful; see the notes after them."], "notes_on_the_results": {"doubts": ["On a rigid slab the saddle has no imaginary mode, so its lowest one is left out of the rates."]}, "run_times": ["a search for a fragment's poses with the learned potential PET-MAD (82 atoms): 476 s on 16 vCPUs (AMD EPYC).", "a search for a step's saddles with the learned potential PET-MAD (82 atoms): 852 s on 16 vCPUs (AMD EPYC).", "rev-vdW-DF2 search for a saddle and its ends in our DFT code, with the learned potential PET-MAD choosing the steps, 2 runs (82 atoms): 516 to 595 s each on 16 vCPUs (AMD EPYC).", "rev-vdW-DF2 relaxation of a slab in our DFT code (72 atoms): 25 s on 16 vCPUs (AMD EPYC).", "rev-vdW-DF2 single point on a slab in our DFT code, with a search for lower electronic states, 3 runs (72 to 82 atoms): 15 to 268 s each on 16 vCPUs (AMD EPYC).", "r²SCAN+rVV10 single point on a slab in our DFT code, with a search for lower electronic states, 2 runs (72 to 82 atoms): 68 to 116 s each on 16 vCPUs (AMD EPYC).", "optB88-vdW single point on a slab in our DFT code, with a search for lower electronic states, 2 runs (72 to 82 atoms): 23 to 46 s each on 16 vCPUs (AMD EPYC).", "RPBE single point on a slab in our DFT code, with a search for lower electronic states, 2 runs (72 to 82 atoms): 31 to 42 s each on 16 vCPUs (AMD EPYC).", "searches for saddles and their ends with a learned potential, and not DFT (82 atoms): 23 s on one shared H100.", "rev-vdW-DF2 force constants of an adsorbate by finite differences in our DFT code, 2 runs (82 atoms): 336 to 348 s each on 16 vCPUs (AMD EPYC)."]}